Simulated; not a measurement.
{"formula": "Na3RuH7", "space_group": "P4_2/mnm", "property": "infrared spectrum", "method": {"name": "r²SCAN, from the harmonic vibrations at Γ and the Born charges", "program": "dft", "known_error": "In our tests of r²SCAN on 200 measured infrared and Raman lines of 41 crystals, half of the frequencies were within 1.6% and nine in ten within 7%, soft ones worst, but no intensity was compared with a measurement."}, "notes": ["By symmetry, the optical modes are 11A1g + 9B1g + 11B2g + 13Eg, seen in Raman spectra alone; 8A2u + 19Eu, seen in infrared spectra alone; and 4A1u + 9A2g + 9B1u + 4B2u, seen in neither.", "Only a few kinds of bond are examined in naming a mode's motion, so it may also stretch others.", "The lines are at their harmonic, transverse frequencies. Stability away from Γ wasn't calculated. Intensities are areas, averaged over directions and for a mole of the formula as it's written. A relative one has the largest as 100, and is null where symmetry forbids the line. Brackets give the direction of the field that is absorbed. Only the main shares of the kinetic energy are given.", "The remaining notes are on the crystal's structure and ground state.", "The gap in r²SCAN is typically 20 to 30% too narrow, by our tests."], "caution": "Some of these results are doubtful; see the notes after them.", "structure": {"cell": {"a": 9.477, "c": 5.244}, "sites": [["Na", "4f", 0.1158, 0.1158, 0], ["Na", "8i", 0.2003, 0.4663, 0], ["Ru", "4g", 0.2018, 0.7982, 0], ["H", "4g", 0.3248, 0.6752, 0], ["H", "8i", 0.0688, 0.6747, 0], ["H", "8j", 0.2577, 0.2577, 0.207], ["H", "8j", 0.3955, 0.3955, 0.3027]], "relaxed_in": "r²SCAN", "starting_structure": "a measured one, of the deuterated compound, from the Crystallography Open Database"}, "values": {"infrared_active_lines": 27, "strongest_line_cm-1": 1381, "its_intensity_km_per_mol": 2899, "total_intensity_km_per_mol": 7020, "highest_polar_longitudinal_frequency_cm-1": 2083, "lines": [{"frequency_cm-1": 28, "symmetry": "B1g", "relative_intensity": null, "raman_active": true, "kinetic_energy": "Ru 59%, Na 38%", "motion": "shifts RuH₇ groups"}, {"frequency_cm-1": 62, "symmetry": "Eg", "relative_intensity": null, "raman_active": true, "kinetic_energy": "Ru 57%, Na 36%", "motion": "shifts RuH₇ groups"}, {"frequency_cm-1": 73, "symmetry": "B1u", "relative_intensity": null, "raman_active": false, "kinetic_energy": "Na 48%, Ru 47%"}, {"frequency_cm-1": 86, "symmetry": "Eg", "relative_intensity": null, "raman_active": true, "kinetic_energy": "Na 79%, Ru 19%"}, {"frequency_cm-1": 88, "symmetry": "A1g", "relative_intensity": null, "raman_active": true, "kinetic_energy": "Ru 67%, Na 29%", "motion": "shifts RuH₇ groups"}, {"frequency_cm-1": 92, "symmetry": "A2g", "relative_intensity": null, "raman_active": false, "kinetic_energy": "Na 66%, Ru 32%"}, {"frequency_cm-1": 95, "symmetry": "A1u", "relative_intensity": null, "raman_active": false, "kinetic_energy": "Na 95%"}, {"frequency_cm-1": 95, "symmetry": "B1g", "relative_intensity": null, "raman_active": true, "kinetic_energy": "Na 90%"}, {"frequency_cm-1": 97, "symmetry": "Eu (⊥ c)", "relative_intensity": 0, "raman_active": false, "kinetic_energy": "Na 88%"}, {"frequency_cm-1": 100, "symmetry": "A2u (∥ c)", "relative_intensity": 3, "raman_active": false, "kinetic_energy": "Na 72%, Ru 20%"}, {"frequency_cm-1": 118, "symmetry": "Eu (⊥ c)", "relative_intensity": 2, "raman_active": false, "kinetic_energy": "Na 90%"}, {"frequency_cm-1": 121, "symmetry": "B2g", "relative_intensity": null, "raman_active": true, "kinetic_energy": "Na 75%, Ru 23%"}, {"frequency_cm-1": 125, "symmetry": "Eg", "relative_intensity": null, "raman_active": true, "kinetic_energy": "Na 92%"}, {"frequency_cm-1": 125, "symmetry": "B1u", "relative_intensity": null, "raman_active": false, "kinetic_energy": "Na 52%, Ru 46%"}, {"frequency_cm-1": 128, "symmetry": "B2u", "relative_intensity": null, "raman_active": false, "kinetic_energy": "Na 94%"}, {"frequency_cm-1": 129, "symmetry": "A2g", "relative_intensity": null, "raman_active": false, "kinetic_energy": "Na 78%, Ru 18%"}, {"frequency_cm-1": 139, "symmetry": "A2u (∥ c)", "relative_intensity": 5, "raman_active": false, "kinetic_energy": "Na 83%, Ru 16%"}, {"frequency_cm-1": 143, "symmetry": "Eg", "relative_intensity": null, "raman_active": true, "kinetic_energy": "Na 83%, Ru 17%"}, {"frequency_cm-1": 143, "symmetry": "Eu (⊥ c)", "relative_intensity": 0, "raman_active": false, "kinetic_energy": "Ru 80%, Na 15%", "motion": "shifts RuH₇ groups"}, {"frequency_cm-1": 152, "symmetry": "A2g", "relative_intensity": null, "raman_active": false, "kinetic_energy": "Na 95%"}, {"frequency_cm-1": 156, "symmetry": "B1g", "relative_intensity": null, "raman_active": true, "kinetic_energy": "Na 88%"}, {"frequency_cm-1": 159, "symmetry": "Eu (⊥ c)", "relative_intensity": 0, "raman_active": false, "kinetic_energy": "Na 96%"}, {"frequency_cm-1": 163, "symmetry": "A1g", "relative_intensity": null, "raman_active": true, "kinetic_energy": "Na 86%"}, {"frequency_cm-1": 171, "symmetry": "B1u", "relative_intensity": null, "raman_active": false, "kinetic_energy": "Na 99%"}, {"frequency_cm-1": 171, "symmetry": "B2g", "relative_intensity": null, "raman_active": true, "kinetic_energy": "Ru 69%, Na 27%", "motion": "shifts RuH₇ groups"}, {"frequency_cm-1": 182, "symmetry": "Eu (⊥ c)", "relative_intensity": 10, "raman_active": false, "kinetic_energy": "Na 77%, Ru 22%"}, {"frequency_cm-1": 188, "symmetry": "A2g", "relative_intensity": null, "raman_active": false, "kinetic_energy": "Na 55%, Ru 43%"}, {"frequency_cm-1": 194, "symmetry": "B2g", "relative_intensity": null, "raman_active": true, "kinetic_energy": "Na 97%"}, {"frequency_cm-1": 195, "symmetry": "B1g", "relative_intensity": null, "raman_active": true, "kinetic_energy": "Na 79%, Ru 20%"}, {"frequency_cm-1": 196, "symmetry": "Eu (⊥ c)", "relative_intensity": 5, "raman_active": false, "kinetic_energy": "Na 92%"}, {"frequency_cm-1": 198, "symmetry": "A1g", "relative_intensity": null, "raman_active": true, "kinetic_energy": "Na 87%"}, {"frequency_cm-1": 220, "symmetry": "A1g", "relative_intensity": null, "raman_active": true, "kinetic_energy": "Na 95%"}, {"frequency_cm-1": 226, "symmetry": "Eu (⊥ c)", "relative_intensity": 0, "raman_active": false, "kinetic_energy": "Na 94%"}, {"frequency_cm-1": 256, "symmetry": "B2g", "relative_intensity": null, "raman_active": true, "kinetic_energy": "Na 99%"}, {"frequency_cm-1": 315, "symmetry": "A1u", "relative_intensity": null, "raman_active": false, "kinetic_energy": "H 96%", "motion": "turns RuH₇ groups"}, {"frequency_cm-1": 327, "symmetry": "Eg", "relative_intensity": null, "raman_active": true, "kinetic_energy": "H 94%", "motion": "turns RuH₇ groups"}, {"frequency_cm-1": 340, "symmetry": "B2u", "relative_intensity": null, "raman_active": false, "kinetic_energy": "H 94%", "motion": "turns RuH₇ groups"}, {"frequency_cm-1": 378, "symmetry": "B1u", "relative_intensity": null, "raman_active": false, "kinetic_energy": "H 97%", "motion": "turns RuH₇ groups"}, {"frequency_cm-1": 381, "symmetry": "Eg", "relative_intensity": null, "raman_active": true, "kinetic_energy": "H 96%", "motion": "turns RuH₇ groups"}, {"frequency_cm-1": 391, "symmetry": "A2u (∥ c)", "relative_intensity": 3, "raman_active": false, "kinetic_energy": "H 93%", "motion": "turns RuH₇ groups"}, {"frequency_cm-1": 489, "symmetry": "B1g", "relative_intensity": null, "raman_active": true, "kinetic_energy": "H 97%", "motion": "turns RuH₇ groups"}, {"frequency_cm-1": 494, "symmetry": "Eu (⊥ c)", "relative_intensity": 0, "raman_active": false, "kinetic_energy": "H 97%", "motion": "turns RuH₇ groups"}, {"frequency_cm-1": 494, "symmetry": "A2g", "relative_intensity": null, "raman_active": false, "kinetic_energy": "H 97%", "motion": "turns RuH₇ groups"}, {"frequency_cm-1": 630, "symmetry": "Eu (⊥ c)", "relative_intensity": 1, "raman_active": false, "kinetic_energy": "H 98%", "motion": "bends RuH₇ groups"}, {"frequency_cm-1": 630, "symmetry": "B1g", "relative_intensity": null, "raman_active": true, "kinetic_energy": "H 99%", "motion": "bends RuH₇ groups"}, {"frequency_cm-1": 630, "symmetry": "A2g", "relative_intensity": null, "raman_active": false, "kinetic_energy": "H 97%", "motion": "bends RuH₇ groups"}, {"frequency_cm-1": 639, "symmetry": "A1u", "relative_intensity": null, "raman_active": false, "kinetic_energy": "H 100%", "motion": "bends RuH₇ groups"}, {"frequency_cm-1": 643, "symmetry": "Eg", "relative_intensity": null, "raman_active": true, "kinetic_energy": "H 100%", "motion": "bends RuH₇ groups"}, {"frequency_cm-1": 643, "symmetry": "B2u", "relative_intensity": null, "raman_active": false, "kinetic_energy": "H 100%", "motion": "bends RuH₇ groups"}, {"frequency_cm-1": 680, "symmetry": "Eg", "relative_intensity": null, "raman_active": true, "kinetic_energy": "H 100%", "motion": "bends RuH₇ groups"}, {"frequency_cm-1": 683, "symmetry": "A2u (∥ c)", "relative_intensity": 1, "raman_active": false, "kinetic_energy": "H 100%", "motion": "bends RuH₇ groups"}, {"frequency_cm-1": 687, "symmetry": "B1u", "relative_intensity": null, "raman_active": false, "kinetic_energy": "H 100%", "motion": "bends RuH₇ groups"}, {"frequency_cm-1": 702, "symmetry": "Eg", "relative_intensity": null, "raman_active": true, "kinetic_energy": "H 98%", "motion": "bends RuH₇ groups"}, {"frequency_cm-1": 710, "symmetry": "B1u", "relative_intensity": null, "raman_active": false, "kinetic_energy": "H 98%", "motion": "bends RuH₇ groups"}, {"frequency_cm-1": 712, "symmetry": "A2u (∥ c)", "relative_intensity": 9, "raman_active": false, "kinetic_energy": "H 98%", "motion": "bends RuH₇ groups"}, {"frequency_cm-1": 757, "symmetry": "A1g", "relative_intensity": null, "raman_active": true, "kinetic_energy": "H 98%", "motion": "bends RuH₇ groups"}, {"frequency_cm-1": 764, "symmetry": "Eu (⊥ c)", "relative_intensity": 9, "raman_active": false, "kinetic_energy": "H 99%", "motion": "bends RuH₇ groups"}, {"frequency_cm-1": 783, "symmetry": "B2g", "relative_intensity": null, "raman_active": true, "kinetic_energy": "H 99%", "motion": "bends RuH₇ groups"}, {"frequency_cm-1": 783, "symmetry": "A1u", "relative_intensity": null, "raman_active": false, "kinetic_energy": "H 100%", "motion": "bends RuH₇ groups"}, {"frequency_cm-1": 784, "symmetry": "B2u", "relative_intensity": null, "raman_active": false, "kinetic_energy": "H 100%", "motion": "bends RuH₇ groups"}, {"frequency_cm-1": 784, "symmetry": "Eg", "relative_intensity": null, "raman_active": true, "kinetic_energy": "H 100%", "motion": "bends RuH₇ groups"}, {"frequency_cm-1": 808, "symmetry": "Eu (⊥ c)", "relative_intensity": 1, "raman_active": false, "kinetic_energy": "H 98%", "motion": "bends RuH₇ groups"}, {"frequency_cm-1": 808, "symmetry": "A1g", "relative_intensity": null, "raman_active": true, "kinetic_energy": "H 98%", "motion": "bends RuH₇ groups"}, {"frequency_cm-1": 822, "symmetry": "B2g", "relative_intensity": null, "raman_active": true, "kinetic_energy": "H 98%", "motion": "bends RuH₇ groups"}, {"frequency_cm-1": 855, "symmetry": "A2g", "relative_intensity": null, "raman_active": false, "kinetic_energy": "H 99%", "motion": "bends RuH₇ groups"}, {"frequency_cm-1": 856, "symmetry": "Eu (⊥ c)", "relative_intensity": 0, "raman_active": false, "kinetic_energy": "H 99%", "motion": "bends RuH₇ groups"}, {"frequency_cm-1": 856, "symmetry": "B1g", "relative_intensity": null, "raman_active": true, "kinetic_energy": "H 99%", "motion": "bends RuH₇ groups"}, {"frequency_cm-1": 870, "symmetry": "B1g", "relative_intensity": null, "raman_active": true, "kinetic_energy": "H 98%", "motion": "bends RuH₇ groups"}, {"frequency_cm-1": 874, "symmetry": "Eu (⊥ c)", "relative_intensity": 7, "raman_active": false, "kinetic_energy": "H 98%", "motion": "bends RuH₇ groups"}, {"frequency_cm-1": 883, "symmetry": "A2g", "relative_intensity": null, "raman_active": false, "kinetic_energy": "H 97%", "motion": "bends RuH₇ groups"}, {"frequency_cm-1": 974, "symmetry": "Eg", "relative_intensity": null, "raman_active": true, "kinetic_energy": "H 100%", "motion": "bends RuH₇ groups"}, {"frequency_cm-1": 977, "symmetry": "B1u", "relative_intensity": null, "raman_active": false, "kinetic_energy": "H 100%", "motion": "bends RuH₇ groups"}, {"frequency_cm-1": 977, "symmetry": "A2u (∥ c)", "relative_intensity": 0, "raman_active": false, "kinetic_energy": "H 100%", "motion": "bends RuH₇ groups"}, {"frequency_cm-1": 1006, "symmetry": "Eu (⊥ c)", "relative_intensity": 0, "raman_active": false, "kinetic_energy": "H 100%", "motion": "bends RuH₇ groups"}, {"frequency_cm-1": 1009, "symmetry": "A1g", "relative_intensity": null, "raman_active": true, "kinetic_energy": "H 100%", "motion": "bends RuH₇ groups"}, {"frequency_cm-1": 1011, "symmetry": "B2g", "relative_intensity": null, "raman_active": true, "kinetic_energy": "H 100%", "motion": "bends RuH₇ groups"}, {"frequency_cm-1": 1381, "symmetry": "Eu (⊥ c)", "relative_intensity": 100, "raman_active": false, "kinetic_energy": "H 98%", "motion": "stretches Ru–H antisymmetrically"}, {"frequency_cm-1": 1389, "symmetry": "B1g", "relative_intensity": null, "raman_active": true, "kinetic_energy": "H 98%", "motion": "stretches Ru–H antisymmetrically"}, {"frequency_cm-1": 1485, "symmetry": "A2g", "relative_intensity": null, "raman_active": false, "kinetic_energy": "H 99%", "motion": "stretches Ru–H antisymmetrically"}, {"frequency_cm-1": 1715, "symmetry": "Eu (⊥ c)", "relative_intensity": 0, "raman_active": false, "kinetic_energy": "H 100%", "motion": "stretches Ru–H"}, {"frequency_cm-1": 1722, "symmetry": "B2g", "relative_intensity": null, "raman_active": true, "kinetic_energy": "H 100%", "motion": "stretches Ru–H"}, {"frequency_cm-1": 1727, "symmetry": "A1g", "relative_intensity": null, "raman_active": true, "kinetic_energy": "H 100%", "motion": "stretches Ru–H"}, {"frequency_cm-1": 1770, "symmetry": "Eg", "relative_intensity": null, "raman_active": true, "kinetic_energy": "H 98%", "motion": "stretches Ru–H antisymmetrically"}, {"frequency_cm-1": 1792, "symmetry": "Eu (⊥ c)", "relative_intensity": 35, "raman_active": false, "kinetic_energy": "H 97%", "motion": "stretches Ru–H antisymmetrically"}, {"frequency_cm-1": 1795, "symmetry": "A1g", "relative_intensity": null, "raman_active": true, "kinetic_energy": "H 97%", "motion": "stretches Ru–H antisymmetrically"}, {"frequency_cm-1": 1797, "symmetry": "A2u (∥ c)", "relative_intensity": 30, "raman_active": false, "kinetic_energy": "H 98%", "motion": "stretches Ru–H antisymmetrically"}, {"frequency_cm-1": 1802, "symmetry": "B1u", "relative_intensity": null, "raman_active": false, "kinetic_energy": "H 98%", "motion": "stretches Ru–H antisymmetrically"}, {"frequency_cm-1": 1844, "symmetry": "B2g", "relative_intensity": null, "raman_active": true, "kinetic_energy": "H 98%", "motion": "stretches Ru–H antisymmetrically"}, {"frequency_cm-1": 1903, "symmetry": "B2g", "relative_intensity": null, "raman_active": true, "kinetic_energy": "H 100%", "motion": "stretches Ru–H"}, {"frequency_cm-1": 1907, "symmetry": "Eu (⊥ c)", "relative_intensity": 0, "raman_active": false, "kinetic_energy": "H 100%", "motion": "stretches Ru–H"}, {"frequency_cm-1": 1917, "symmetry": "A1g", "relative_intensity": null, "raman_active": true, "kinetic_energy": "H 100%", "motion": "stretches Ru–H"}, {"frequency_cm-1": 1968, "symmetry": "Eg", "relative_intensity": null, "raman_active": true, "kinetic_energy": "H 99%", "motion": "stretches Ru–H antisymmetrically"}, {"frequency_cm-1": 1969, "symmetry": "B1u", "relative_intensity": null, "raman_active": false, "kinetic_energy": "H 99%", "motion": "stretches Ru–H antisymmetrically"}, {"frequency_cm-1": 1970, "symmetry": "A2u (∥ c)", "relative_intensity": 16, "raman_active": false, "kinetic_energy": "H 99%", "motion": "stretches Ru–H antisymmetrically"}, {"frequency_cm-1": 2082, "symmetry": "A1g", "relative_intensity": null, "raman_active": true, "kinetic_energy": "H 100%", "motion": "stretches Ru–H"}, {"frequency_cm-1": 2083, "symmetry": "Eu (⊥ c)", "relative_intensity": 1, "raman_active": false, "kinetic_energy": "H 100%", "motion": "stretches Ru–H"}, {"frequency_cm-1": 2084, "symmetry": "B2g", "relative_intensity": null, "raman_active": true, "kinetic_energy": "H 100%", "motion": "stretches Ru–H"}]}, "ground_state": {"method": "r²SCAN", "program": "dft", "energy_above_hull_meV_per_atom": 0, "magnetic_order": "none"}, "notes_on_the_results": {"notes": ["The Born charges, as means over directions and each element's atoms, are 1.04 for Na, −1.60 for Ru and −0.22 for H. A line's dipole needn't follow from the mean Born charges, since their principal values run from −1.27 to 0.30 for H.", "The lowest vibration at Γ, at 28 cm⁻¹, is too near zero to tell whether the crystal would distort."]}, "run_times": {"this_property": ["r²SCAN DFPT Γ-point phonons, permittivity and Born charges with their ground state (44 atoms, 45 k-points, further k-points of its own for the field's response): 77 s on 16 vCPUs (AMD EPYC)."]}}